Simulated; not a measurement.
{"formula": "Ba3ScSn2O9", "space_group": "P-3m1", "property": "relaxed structure and formation energy", "method": {"name": "r²SCAN", "program": "dft", "known_error": "On oxides and halides in our tests, it missed measured formation enthalpies by 0.07 eV per atom and volumes by 1% on average. Its competing phases and elements may have used one too. Put on one zero, their energies agreed within 0.13 meV per atom in nine of ten, but about one magnetic run in fifty ended in another state."}, "notes": ["A learned potential took the relaxation's first steps, and DFT finished it. No distortion of lower symmetry was looked for, except any that an order of spins or orbitals brings, so the crystal may be unstable against one.", "The values with spin–orbit coupling rest on a further run, with no atom moved and the spins started along c. All the others leave it out.", "The hull is built from a list of measured and predicted phases of these elements, in the same method. Most of those were relaxed by a learned potential and then loosely by DFT, which in a few left the potential's cell as it was.", "In our tests the cohesive energies of 22 transition metals missed by 0.4 eV per atom on average, and a compound carries its elements' errors in proportion.", "The states at the Fermi level are averaged over about 0.1 eV.", "A label such as Ba1 counts that element's sites, in the structure's order.", "Our list of phases has no other structure of this formula, so none was compared.", "r²SCAN can give a metal moments that are too large, or that the real one lacks, and can choose the wrong order."], "caution": "Some of these results are doubtful; see the notes after them.", "structure": {"cell": {"a": 5.869, "c": 7.194}, "sites": [["Ba", "1a", 0, 0, 0], ["Ba", "2d", "1/3", "2/3", 0.3361], ["Sc", "1b", 0, 0, 0.5], ["Sn", "2d", "1/3", "2/3", 0.8329], ["O", "3e", 0.5, 0, 0], ["O", "6i", 0.1681, 0.8319, 0.6693]], "relaxed_in": "r²SCAN", "before_relaxation": {"source": "a calculated one from the Alexandria database", "space_group": "P-3m1", "cell": {"a": 5.941, "c": 7.282}, "sites": [["Ba", "1a", 0, 0, 0], ["Ba", "2d", "1/3", "2/3", 0.336], ["Sc", "1b", 0, 0, 0.5], ["Sn", "2d", "1/3", "2/3", 0.8312], ["O", "3e", 0.5, 0, 0], ["O", "6i", 0.1676, 0.8324, 0.6687]]}}, "values": {"formation_energy_eV_per_atom": -2.679, "energy_above_hull_meV_per_atom": 14, "cohesive_energy_eV_per_atom": 5.49, "band_gap_eV": 0.0, "states_at_fermi_level_per_eV_per_atom": 0.41, "unenhanced_sommerfeld_coefficient_mJ_per_K2_per_mol_of_atoms": 0.97, "density_g_per_cm3": 6.49, "volume_Å3_per_atom": 14.31, "magnetic_order": "ferromagnetic", "kind_of_order_is_decided_in_this_method": false, "net_moment_μB_per_formula_unit": 1.0, "formation_energy_with_spin_orbit_eV_per_atom": -2.676, "band_gap_with_spin_orbit_eV": 0.0, "states_at_fermi_level_with_spin_orbit_per_eV_per_atom": 0.42, "dimensions_of_bonding": 3, "is_polar": false, "nearest_neighbours_Å": {"Sn–O": 2.05, "Sc–O": 2.1, "Ba–O": 2.93}, "neighbours": {"Ba1": "12 O at 2.93 Å [BaO₁₂ cuboctahedron]", "Ba2": "12 O (9 at 2.93 and 3 at 2.95 Å) [BaO₁₂ cuboctahedron]", "Sc": "6 O at 2.10 Å [ScO₆ octahedron]", "Sn": "6 O (3 at 2.05 and 3 at 2.08 Å) [SnO₆ octahedron]", "O1": "2 Sn at 2.08 Å (180° apart) and 4 Ba (2 at 2.93 and 2 at 2.95 Å)", "O2": "1 Sn at 2.05 Å, 1 Sc at 2.10 Å (Sn–O–Sc 180°) and 4 Ba at 2.93 Å"}, "shortest_distances_of_other_pairs_Å": {"Ba–Sn": 3.57, "Ba–Sc": 3.59}, "lowest_mixture_of_other_formulas": [{"formula": "Ba4Sn3O10", "space_group": "I4/mmm", "share_of_atoms": 0.567, "formation_energy_eV_per_atom": -2.526, "structure_is_by_analogy": true}, {"formula": "Sc2O3", "space_group": "Ia-3", "share_of_atoms": 0.167, "formation_energy_eV_per_atom": -3.857, "structure_is_from": "the Materials Project"}, {"formula": "BaSnO3", "space_group": "Pm-3m", "share_of_atoms": 0.167, "formation_energy_eV_per_atom": -2.463, "structure_is_from": "the Materials Project"}, {"formula": "BaO2", "space_group": "I4/mmm", "share_of_atoms": 0.1, "formation_energy_eV_per_atom": -2.087, "structure_is_from": "the Materials Project"}], "energy_above_that_mixture_meV_per_atom": 14}, "notes_on_the_results": {"notes": ["Through its 12 O, Ba1 shares faces with 6 Ba, 2 Sc and 6 Sn, and corners with 12 Ba. Through its 12 O, Ba2 shares faces with 6 Ba, 3 Sc and 5 Sn, and corners with 12 Ba. Through its 6 O, Sc shares faces with 8 Ba, and corners with 6 Sn. Through its 6 O, Sn shares faces with 8 Ba, and corners with 3 Sc and 3 Sn (Sn–O–Sn 180°).", "The formation energy is relative to bcc Ba, hcp Sc (ferromagnetic in r²SCAN, unlike the real metal; the moments lower that metal by about 40 meV per Sc atom), grey Sn and O₂ molecules.", "The magnetic order is undecided, since the lowest states are too close to rank with confidence.", "Its Fermi level lies about 0.2 eV below a gap of about 3.4 eV, with 1 hole between them for every 15 atoms. The crystal's carriers and moments are those of holes in its anions' p bands. A functional without exact exchange spreads such holes too far, and so can a hybrid on the same symmetric structure. A real crystal would probably trap them, on single anions or in bonds between two, and not be a magnetic metal."]}, "run_times": {"relaxation_and_ground_state": ["The learned potential PET-MAD, first guess at the structure, which DFT may not use (15 atoms): 13 s on 4 vCPUs (AMD EPYC).", "r²SCAN single point, 5 runs (15 atoms): from 10 s (144 k-points, light settings) to 43 s (144 k-points, spin-polarised, light settings) on 4 vCPUs (AMD EPYC), summing to 96 s.", "r²SCAN single point, 7 runs: from 9 s (15 atoms, 525 k-points) to 27 s (30 atoms, 72 k-points, spin-polarised, light settings) on 16 vCPUs (AMD EPYC), summing to 1.8 min.", "r²SCAN relaxation, 2 runs (15 atoms, 243 k-points): 10 s (3 steps) and 19 s (spin-polarised, 4 steps) on 16 vCPUs.", "r²SCAN single point with band energies, 2 runs (15 atoms, 525 k-points, spin-polarised): 20 s (bands at 18 k-points) and 24 s (bands at 117 k-points) on 16 vCPUs (AMD EPYC).", "r²SCAN single point with density of states (15 atoms, 100 k-points, 800-point k-mesh for the density of states, spin-polarised): 15 s on 16 vCPUs (AMD EPYC).", "r²SCAN+SOC single point with density of states (15 atoms, 100 k-points, 800-point k-mesh for the density of states): 1.9 min on 16 vCPUs (AMD EPYC).", "Together these used 90 vCPU-minutes."]}}